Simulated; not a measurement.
{"formula": "Sr2SnO2S2", "space_group": "C2/m", "property": "electronic permittivity and Born charges", "method": {"name": "HSE06 perturbation theory, with the ions held, on the structure from r²SCAN", "program": "dft", "known_error": "In our tests of HSE06 on 19 crystals without moments, the electronic permittivity was typically 2% from the measured one, and at worst 35% too low."}, "notes": ["The indices and the reflectance, at normal incidence, hold well below the gap and above the vibrations, and the polarisability is by Clausius and Mossotti's relation. A single permittivity is a mean over directions, and the single index and the reflectance follow from the mean electronic permittivity. The principal indices are listed lowest first, and the birefringence is their spread.", "Tensors have x along a and y in the plane of a and b, and a Born tensor is that of the atom at its site's listed position, with a row for each direction of the field.", "The structure's stability wasn't tested in HSE06.", "The values leave out spin–orbit coupling.", "The remaining notes are on the crystal's structure and ground state.", "The gap in r²SCAN is typically 20 to 30% too narrow, by our tests."], "caution": "Some of these results are doubtful; see the notes after them.", "values": {"electronic_permittivity": 4.57, "refractive_index": 2.14, "principal_refractive_indices": [2.011, 2.139, 2.256], "birefringence": 0.245, "reflectance_below_the_gap": 0.131, "electronic_polarisability_Å3_per_formula_unit": 18.1, "electronic_permittivity_tensor": [[4.1, 0, -0.17], [0, 5.09, 0], [-0.17, 0, 4.51]], "born_charges_e": [{"site": "Sr", "mean": 2.65, "tensor": [[2.71, 0, 0], [0, 2.58, 0], [-0.04, 0, 2.65]]}, {"site": "Sn", "mean": 4.13, "tensor": [[2.87, 0, -0.29], [0, 5.57, 0], [-0.13, 0, 3.95]]}, {"site": "O", "mean": -2.38, "tensor": [[-2.57, 0, -0.14], [0, -2.42, 0], [-0.16, 0, -2.16]]}, {"site": "S", "mean": -2.33, "tensor": [[-1.58, 0, 0.29], [0, -2.94, 0], [0.27, 0, -2.46]]}]}, "structure": {"cell": {"a": 12.135, "b": 3.831, "c": 7.023, "beta": 121.19}, "sites": [["Sr", "4i", 0.1881, 0, 0.7279], ["Sn", "2a", 0, 0, 0], ["O", "4i", 0.1811, 0, 0.075], ["S", "4i", 0.4455, 0, 0.7004]], "relaxed_in": "r²SCAN", "starting_structure": "a calculated one from the Alexandria database"}, "ground_state": {"method": "r²SCAN", "program": "dft", "energy_above_hull_meV_per_atom": 65, "magnetic_order": "none"}, "notes_on_the_results": {"notes": ["Those differ slightly, which adds to the error of any difference between the runs, and can by itself fail a check.", "The field's first k-mesh was too coarse, so HSE06's response is from a finer one."]}, "run_times": {"this_property": ["HSE06 single point (7 atoms, 24 k-points): 9 s on 16 vCPUs (AMD EPYC).", "HSE06 DFPT permittivity and Born charges with their ground state (7 atoms, 24 k-points): 5.8 min on 16 vCPUs (AMD EPYC).", "HSE06 DFPT permittivity and Born charges with their ground state (7 atoms, 72 k-points, further k-points of its own for the field's response): 80 s on 16 vCPUs (AMD EPYC).", "Together these used 1.9 vCPU-hours."]}}